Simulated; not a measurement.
{"formula": "PtCuZn", "space_group": "P3m1", "property": "electric field gradients and quadrupole couplings", "method": {"name": "r²SCAN", "program": "dft", "known_error": "These runs use's own PAW data, which differ from the ground state's."}, "notes": ["The gradients are for atoms at rest. Vzz is the tensor's principal value of largest size. A coupling is the size of eQVzz/h, for the isotope's tabulated quadrupole moment Q (Stone, IAEA, INDC(NDS)-0833, 2021).", "Spin–orbit coupling is left out, which can move the gradients at and beside Pt. In our tests it moved some heavy elements' by next to nothing, and Bi's in Bi₂Se₃ by over half.", "We haven't compared a gradient at Pt with measurement, so the known error doesn't cover it."], "caution": "Some of these results are doubtful; see the notes after them.", "values": {"sites": {"Pt": {"Vzz_1e21_V_per_m2": -27.6, "asymmetry": 0.0, "Vzz_axis": "along c (towards a neighbouring Pt)"}, "Cu": {"Vzz_1e21_V_per_m2": 1.09, "asymmetry": 0.0, "isotope": "63Cu", "quadrupole_coupling_size_MHz": 5.79, "highest_NQR_line_MHz": 2.89}, "Zn": {"Vzz_1e21_V_per_m2": 5.59, "asymmetry": 0.0, "isotope": "67Zn", "quadrupole_coupling_size_MHz": 16.5, "highest_NQR_line_MHz": 4.95}}}, "structure": {"cell": {"a": 4.115, "c": 2.741}, "sites": [["Pt", "1a", 0, 0, 0], ["Cu", "1b", "1/3", "2/3", 0.4645], ["Zn", "1c", "2/3", "1/3", 0.5426]], "relaxed_in": "r²SCAN", "starting_structure": "a calculated one from the Alexandria database"}, "ground_state": {"method": "r²SCAN", "program": "dft", "energy_above_hull_meV_per_atom": 86, "magnetic_order": "none"}, "notes_on_the_results": {"notes": ["By Löwdin's projections in the DFT code, Pt's d orbitals hold 9.29 electrons, and dxy + dx²−y² − (dxz + dyz)/2 − dz² is +0.11, with z along the axis of Vzz. These counts move charge from anions to cations, so they compare only between sites with like neighbours, and to about 0.03 electron. A positive imbalance makes Vzz more positive, but uneven p orbitals, which aren't counted, often outweigh it.", "The gradient at Pt is what is left of large parts that cancel.", "At Cu and Zn, a coarser mesh of k-points may change the gradient by up to a quarter, or by 0.04 × 10²¹ V/m² where it is small."]}, "run_times": {"this_property": ["r²SCAN single point with electric field gradients (3 atoms, 26,244 k-points): 69 s on 4 vCPUs (Intel Xeon).", "r²SCAN single point with electric field gradients on a coarser k-mesh as a check (3 atoms, 11,979 k-points): 30 s on 4 vCPUs (Intel Xeon).", "r²SCAN single point (3 atoms, 6,144 k-points): 32 s on 4 vCPUs (Intel Xeon).", "Together these used 8.7 vCPU-minutes."]}}